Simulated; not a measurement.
{"formula": "MnIrZn4", "space_group": "Cmcm", "property": "relaxed structure and formation energy", "method": {"name": "r²SCAN", "program": "dft", "known_error": "On magnetic metals in our tests, it missed measured formation enthalpies by 0.08 eV per atom and volumes by 2% on average. Its competing phases and elements may have used any of our builds. Put on one zero, their energies agreed within 0.13 meV per atom in nine of ten, but about one magnetic run in fifty ended in another state."}, "notes": ["A learned potential took the relaxation's first steps, and DFT finished it. No distortion of lower symmetry was looked for, except any that an order of spins or orbitals brings, so the crystal may be unstable against one.", "The values with spin–orbit coupling rest on a further run, with no atom moved and the spins started along c. All the others leave it out.", "The hull is built from a list of measured and predicted phases of these elements, in the same method. Most of those were relaxed by a learned potential and then loosely by DFT, which in a few left the potential's cell as it was.", "In our tests the cohesive energies of 22 transition metals missed by 0.4 eV per atom on average, and a compound carries its elements' errors in proportion.", "The states at the Fermi level are averaged over about 0.1 eV.", "A label such as Zn1 counts that element's sites, in the structure's order.", "The formation energy is relative to antiferromagnetic δ-Mn (lower in r²SCAN than its usual form), fcc Ir and hcp Zn.", "Our list of phases has no other structure of this formula, so none was compared.", "r²SCAN can give a metal moments that are too large, or that the real one lacks, and can choose the wrong order."], "structure": {"cell": {"a": 5.349, "b": 14.614, "c": 4.228}, "sites": [["Mn", "4c", 0, 0.1204, 0.25], ["Ir", "4c", 0, 0.6296, 0.25], ["Zn", "8g", 0.2384, 0.4583, 0.25], ["Zn", "8g", 0.2478, 0.2922, 0.25]], "relaxed_in": "r²SCAN", "before_relaxation": {"source": "a calculated one from the Alexandria database", "space_group": "Cmcm", "cell": {"a": 5.373, "b": 14.761, "c": 4.263}, "sites": [["Mn", "4c", 0, 0.121, 0.25], ["Ir", "4c", 0, 0.6289, 0.25], ["Zn", "8g", 0.2427, 0.4583, 0.25], ["Zn", "8g", 0.2497, 0.2922, 0.25]]}}, "values": {"formation_energy_eV_per_atom": -0.24, "energy_above_hull_meV_per_atom": 7, "cohesive_energy_eV_per_atom": 2.95, "band_gap_eV": 0.0, "states_at_fermi_level_per_eV_per_atom": 0.23, "unenhanced_sommerfeld_coefficient_mJ_per_K2_per_mol_of_atoms": 0.55, "density_g_per_cm3": 10.22, "volume_Å3_per_atom": 13.77, "magnetic_order": "antiferromagnetic", "kind_of_order_is_decided_in_this_method": true, "net_moment_μB_per_formula_unit": 0.0, "formation_energy_with_spin_orbit_eV_per_atom": -0.235, "band_gap_with_spin_orbit_eV": 0.0, "states_at_fermi_level_with_spin_orbit_per_eV_per_atom": 0.24, "dimensions_of_bonding": 3, "is_polar": false, "nearest_neighbours_Å": {"Zn–Zn": 2.43, "Mn–Ir": 2.68}, "neighbours": {"Mn": "2 Ir at 2.68 Å and 12 Zn at 2.75 to 2.84 Å", "Ir": "2 Mn at 2.68 Å and 12 Zn at 2.73 to 2.81 Å", "Zn1": "5 Zn at 2.43 to 2.80 Å, 3 Mn (1 at 2.75 and 2 at 2.78 Å) and 3 Ir (2 at 2.78 and 1 at 2.81 Å)", "Zn2": "5 Zn at 2.43 to 2.70 Å, 3 Ir (1 at 2.73 and 2 at 2.74 Å) and 3 Mn (2 at 2.81 and 1 at 2.84 Å)"}, "lowest_mixture_of_other_formulas": [{"formula": "Ir2Zn11", "space_group": "I-43m", "share_of_atoms": 0.747, "formation_energy_eV_per_atom": -0.225, "structure_is_from": "the Materials Project"}, {"formula": "Mn3Ir", "space_group": "Pm-3m", "share_of_atoms": 0.207, "formation_energy_eV_per_atom": -0.363, "structure_is_by_analogy": true}, {"formula": "MnZn3", "space_group": "Pm-3m", "share_of_atoms": 0.046, "formation_energy_eV_per_atom": -0.101, "structure_is_from": "the Materials Project"}], "energy_above_that_mixture_meV_per_atom": 7}, "notes_on_the_results": {"notes": ["Its electrons could fill whole bands, but these overlap the next by at least 1.74 eV."]}, "run_times": {"relaxation_and_ground_state": ["The learned potential PET-OMat, first guess at the structure, which DFT may not use (12 atoms): 9 s on 4 vCPUs (Intel Xeon).", "r²SCAN single point, 5 runs (12 atoms, spin-polarised): from 13 s (64 k-points) to 56 s (200 k-points, light settings) on 4 vCPUs (Intel Xeon), summing to 3.0 min.", "r²SCAN single point, 10 runs (spin-polarised): from 11 s (12 atoms, 300 k-points, light settings) to 60 s (24 atoms, 280 k-points) on 16 vCPUs, summing to 5.6 min.", "r²SCAN relaxation, 3 runs (spin-polarised): from 21 s (24 atoms, 120 k-points, 5 steps) to 47 s (24 atoms, 112 k-points, 5 steps) on 16 vCPUs (Intel Xeon), summing to 90 s.", "r²SCAN single point with band energies (24 atoms, 280 k-points, bands at 218 k-points, spin-polarised): 3.2 min on 16 vCPUs (Intel Xeon).", "r²SCAN single point with density of states (24 atoms, 70 k-points, 560-point k-mesh for the density of states, spin-polarised): 1.8 min on 16 vCPUs (Intel Xeon).", "r²SCAN+SOC single point with density of states (24 atoms, 70 k-points, 560-point k-mesh for the density of states): 5.2 min on 16 vCPUs (Intel Xeon).", "Together these used 4.8 vCPU-hours."]}}